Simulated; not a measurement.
{"formula": "CuScSnS3", "space_group": "Pnma", "property": "orbital make-up of the electronic states", "method": {"name": "r²SCAN, with Löwdin's projections of the states", "program": "our DFT code", "known_error": "In our tests on 61 crystals, our DFT code and VASP agreed within 0.05 eV on a centre and 1 point on a share nine times in ten, but another choice of orbitals often changes a share by 10 to 60% of itself, and typically moves a centre by 0.1 eV, or by 0.3 for an early metal's d and 0.7 for a metal's p."}, "notes": ["Our DFT code projects the states on free atoms' orbitals, made orthogonal by Löwdin's method, and our own script averages over energy, so counts and shares are approximate.", "A shell's centre is the mean energy of the middle 80% of its filled states, over all its element's atoms, and its marks are the means around their 10% and 90% points. Its count includes its share of the bonds, so a formally empty shell has one too.", "Energies are from the valence-band top, and states are counted down to −12 eV, or −17 for Sc 3d, Sn 5s, Sn 5p and S 3p. A shell may have gaps between its marks, so its centre is a mean and needn't be a level. Weight in a distant band can pull a mark far out, and the centre too.", "The shares of the highest filled and the lowest empty state are means over any states that are degenerate with them. Those within 0.3 eV can differ, since a flatter band nearby can outweigh that state.", "The rest of the states lies in shells that aren't named, such as most elements' outer s, or in no orbital, as between the atoms. Most metals' empty p shells aren't projected on, so their neighbours' counts and shares take in part of that weight.", "The d shell of Sc is wide enough to take in part of the neighbours' states, so its weight in the filled states can be too high.", "These states are calculated without spin–orbit coupling, which would split Sn 5p.", "The remaining notes are on the crystal's structure and ground state.", "r²SCAN puts Cu's and Ag's filled d levels too high, so such a compound's gap is typically 0.6 to 1.1 eV too narrow, and can close."], "values": {"filled_shells": {"Cu 3d": {"electrons_per_atom": 9.7, "centre_eV": -2.41, "lower_mark_eV": -4.2, "upper_mark_eV": -1.0}, "Sc 3d": {"electrons_per_atom": 1.7, "centre_eV": null, "lower_mark_eV": null, "upper_mark_eV": -1.1}, "Sn 5s": {"electrons_per_atom": 1.9, "centre_eV": -5.88, "lower_mark_eV": -8.7, "upper_mark_eV": -1.6}, "Sn 5p": {"electrons_per_atom": 1.5, "centre_eV": null, "lower_mark_eV": null, "upper_mark_eV": -1.5}, "S 3p": {"electrons_per_atom": 4.8, "centre_eV": -3.44, "lower_mark_eV": -5.8, "upper_mark_eV": -1.1}}, "shares_within_0.3_eV_of_the_valence_band_top_percent": {"S 3p": 54, "Cu 3d": 26, "Sn 5s": 10, "Sc 3d": 4, "Sn 5p": 2, "the rest": 3}, "shares_within_0.3_eV_of_the_conduction_band_bottom_percent": {"Sc 3d": 45, "Sn 5p": 34, "S 3p": 7, "Cu 3d": 3, "the rest": 11}, "shares_of_the_highest_filled_state_percent": {"S 3p": 49, "Cu 3d": 27, "Sn 5s": 16, "Sn 5p": 3, "Sc 3d": 1, "the rest": 4}, "shares_of_the_lowest_empty_state_percent": {"Sc 3d": 49, "Sn 5p": 33, "S 3p": 5, "Cu 3d": 2, "the rest": 11}}, "structure": {"cell": {"a": 9.773, "b": 3.79, "c": 12.742}, "sites": [["Cu", "4c", 0.2384, 0.25, 0.2195], ["Sc", "4c", 0.0194, 0.25, 0.74], ["Sn", "4c", 0.2872, 0.25, 0.4927], ["S", "4c", 0.0432, 0.25, 0.1177], ["S", "4c", 0.2631, 0.25, 0.8264], ["S", "4c", 0.4239, 0.25, 0.1142]], "relaxed_in": "r²SCAN", "starting_structure": "a calculated one from the Open Quantum Materials Database"}, "ground_state": {"method": "r²SCAN", "program": "our DFT code", "energy_above_hull_meV_per_atom": 52, "magnetic_order": "none"}, "notes_on_the_results": {"notes": ["Part of Sc 3d lies far down, among the s bands, which pull its lower mark down to −9.9 eV, and can pull its centre too, which comes out at −3.32 eV, so neither is given as a value.", "Part of Sn 5p lies far down, among the s bands, which pull its lower mark down to −13.5 eV, and can pull its centre too, which comes out at −5.34 eV, so neither is given as a value."]}, "run_times": {"this_property": ["Our DFT code, r²SCAN single point with density of states (24 atoms, 63 k-points, 450-point k-mesh for the density of states): 70 s on 16 vCPUs (Intel Xeon)."]}}